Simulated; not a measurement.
{"kind": "a ferroelectric domain wall's energy and its barrier to moving", "material": "AlP", "phase": "wurtzite (P6₃mc), whose non-polar parent has flat hexagonal layers. That phase is assumed, and needn't be the stable one, nor switch in practice", "condition": "on its own relaxed lattice", "wall": "180° wall on (10-10), the zigzag inversion boundary IDB*", "method": "Plane-wave PAW DFT at 0 K, with no applied field and no zero-point energy, in our DFT code, whose builds are named with the runs below. The main method is r²SCAN+rVV10, on whose forces the structures were relaxed. The periodic cell has 36 sites and two walls, and is 30 Å long. Its first two vectors are the single domain's, and its third was free. The two domains were joined at a plane and relaxed, from 3 starts. The learned potential PET-MAD then relaxed 15 shaken or shifted copies of one wall, and found no other low form that passed our tests. The step is a climbing elastic band of 7 images, on which one wall moves by 3.34 Å to its next like place, everywhere at once. PET-MAD relaxed 4 starting paths, and DFT 1 of them, with steps that the potential proposed. All that was done again in r²SCAN and PBEsol, each from its own relaxed crystal. The values in LDA and HSE06 are single points on the main method's structures, stretched to each one's own lattice, which tend to agree better than separate relaxations would. Our DFT code's energies are on a 3×5×1 k-mesh through Γ, where the relaxations had it shifted, at a cutoff of 300 eV. Its search for lower electronic states was on for each of those points, which were closed shells, without spin. A real wall moves far more easily, by small nuclei and with the help of heat.", "numerical_checks": "In a few early wurtzites and PbTiO₃, VASP's wall energies and barriers on the same structures lay within 3% of these. In 19 walls a search three times as wide changed no energy by over 0.1%, and lowered no barrier by over 3.4 mJ/m² (7%). In short cells of 17 wurtzites and PbTiO₃ the RPA's wall energies lay 3 to 14% over r²SCAN's, and its barriers within 9%. In AgI, CuI and CuBr its energies were 25 to 290% higher, and its barriers up to 41%. In nine fluorites its energies lay within 3%, but for the Pbca wall's, which were about 10 mJ/m² (35 to 71%) lower, and its barriers were up to 54% higher. In longer cells GaN's values moved by under 1%, and the energy and barrier of PbTiO₃'s 90° wall by 1.5 and 11%.", "series": ["Domain walls in AlP, on its own relaxed lattice, changing the wall", "The 180° wall on (10-10), the zigzag inversion boundary IDB*, in bulk AlP that is strained across its polar axis, changing the biaxial strain", "The 180° wall on (10-10), the zigzag inversion boundary IDB*, in crystals of the wurtzite family on their own lattices, changing the crystal"], "lab_check": "No measured barrier or binding energy was found, nor any directly measured wall energy, so those are unchecked. The main method met five of six marks on walls' structure and gap, which were set beforehand. At GaN's (10-10) wall one domain's Ga layers lie 7.5 pm along c from the other's N layers, against a measured 8 ± 1 (7% less), and the wall expands by 4.7 pm, against 0 ± 4, which is the miss (1.7% of the planes' spacing; Labat et al., doi:10.1021/acsnano.5b03857). That plane is lower than (11-20), as is seen. The gap there is unchanged within 0.4%, where luminescence suggests a fall of 0.55% (arXiv:1607.04036). That met its mark only barely, so small changes of a gap shouldn't be trusted. In GaN with 31% Sc, the steps between facing columns are 2% larger for the metals, and 15% smaller for N, than those imaged in a film that its authors modelled at that share (arXiv:2312.08645).", "wall_energy_mJ_per_m2": {"r²SCAN+rVV10": 212.6, "r²SCAN": 201.2, "PBEsol": 196.2, "LDA": 207.9, "HSE06": 200.6}, "barrier_to_one_step_mJ_per_m2": {"r²SCAN+rVV10": 453.0, "r²SCAN": 453.9, "PBEsol": 415.8, "LDA": 427.6, "HSE06": 451.9}, "agreement": "The methods agree on the sign of the wall's energy, and span 8% of the largest value. The methods agree on the sign of the barrier, and span 8% of the largest value.", "frame": "The wall lies in the xy plane, with the domain A above it and B below, and a step moves it upwards, so that B grows. From the non-polar parent, A's cations are shifted against its anions towards +x, and B's towards −x, and at a 90° wall both towards +z as well. A row is a line of atoms along x.", "in_r²SCAN+rVV10": {"single_domain": {"lattice_Å": {"a": 3.859, "c": 6.344}, "change_of_polarisation_as_the_wall_passes_by_Berry_phases_µC_per_cm2": 184.6}, "expansion_across_the_wall_pm": 6, "offset_of_A's_cation_lattice_from_B's_along_x_and_y_pm": [106, 0], "rows_across_the_wall": {"columns": "element, height above the wall (Å), shift along x (Å) from the middle of its three anions in the basal plane and the two along c", "rows": ["Al -5.6 -0.795", "Al -4.5 -0.800", "Al -2.2 -0.794", "Al -1.1 -0.702", "Al 1.1 0.702", "Al 2.2 0.794", "Al 4.5 0.801", "Al 5.6 0.795", "Al 7.8 0.796"]}, "bonds_and_charges": {"about": "An ion's neighbours are the counter-ions within 1.27 times the mean of its three shortest bonds.", "in_a_domain": {"Al": {"ions_by_number_of_neighbours": {"4": 2}, "shortest_mean_longest_bond_Å": [2.366, 2.369, 2.376], "least_and_most_Bader_charge": [2.22, 2.22]}, "P": {"least_and_most_Bader_charge": [-2.22, -2.22]}}, "within_2.9_Å_of_the_wall": {"Al": {"ions_by_number_of_neighbours": {"4": 4}, "shortest_mean_longest_bond_Å": [2.349, 2.362, 2.38], "least_and_most_Bader_charge": [2.22, 2.23]}, "P": {"least_and_most_Bader_charge": [-2.23, -2.22]}}, "the_same_at_the_top_of_the_step": {"Al": {"ions_by_number_of_neighbours": {"3": 1, "4": 2}, "shortest_mean_longest_bond_Å": [2.313, 2.346, 2.399], "least_and_most_Bader_charge": [2.15, 2.24]}, "P": {"least_and_most_Bader_charge": [-2.26, -2.13]}}}, "step": {"wall's_area_in_the_cell_Å2": 24.5, "images'_energies_meV": [0, 302, 691, 505, 326, 518, 691, 308, 0], "share_of_the_step's_dipole_by_formal_charges": [0.0, 0.1, 0.27, 0.4, 0.5, 0.61, 0.73, 0.9, 1.0], "furthest_move": "Al, by 1.04 Å", "order": "The cell's 2 moving rows go one after another.", "field_that_would_tilt_every_image_below_the_start_to_first_order_MV_per_cm": 32.0}}, "in_r²SCAN": {"lattice_Å": {"a": 3.866, "c": 6.353}, "change_of_polarisation_as_the_wall_passes_by_Berry_phases_µC_per_cm2": 183.9}, "in_PBEsol": {"lattice_Å": {"a": 3.861, "c": 6.338}, "change_of_polarisation_as_the_wall_passes_by_Berry_phases_µC_per_cm2": 184.1}, "beyond_DFT": {"about": "Single points in a shorter cell, of 20 atoms, on the main method's structures and lattice. The RPA is on r²SCAN's orbitals, at 570 eV with a screening cutoff of 400 eV, and its convergence wasn't tested. Our DFT code warned of large_rpa_mesh_correction.", "wall_energy_and_barrier_mJ_per_m2": {"RPA": [218, 468], "r²SCAN": [204, 457]}}, "band_edges": {"about": "On the k-mesh, with the potentials lined up in the middles of the domains.", "r²SCAN+rVV10": {"gap_of_a_single_domain_eV": 2.299, "gap_of_the_cell_with_walls_eV": 2.274, "shifts_of_its_valence_and_conduction_edges_eV": [0.01, -0.01]}, "HSE06": {"gap_of_a_single_domain_eV": 2.705, "gap_of_the_cell_with_walls_eV": 2.675, "shifts_of_its_valence_and_conduction_edges_eV": [0.01, -0.02]}}, "structure_in_r²SCAN+rVV10": {"about": "The atoms within 5.5 Å of the plane where the domains were joined, in Å.", "cell": [[6.344, 0.0, 0.0], [0.0, 3.859, 0.0], [0.0, 1.933, 30.209]], "atoms": ["Al 2.623 0.000 -4.491", "P 0.247 0.000 -4.468", "Al -0.545 0.000 -2.234", "P 3.435 0.000 -2.268", "Al 2.616 1.930 -1.198", "P 0.236 1.929 -1.146", "Al 0.524 1.929 1.211", "P 2.904 1.929 1.160", "Al 3.684 3.859 2.249", "P -0.296 3.859 2.281", "Al 0.516 3.859 4.505", "P 2.891 3.859 4.483"]}, "run_times": ["r²SCAN+rVV10 relaxation of the unit cell in our DFT code, with starts or steps proposed by the learned potential PET-MAD, and its Berry phases (4 atoms): 37 s on 8 vCPUs (Intel Xeon).", "r²SCAN+rVV10 relaxations and elastic bands of a clean wall in our DFT code, with starts or steps proposed by the learned potential PET-MAD, 2 runs (20 to 36 atoms): 186 to 210 s each on 16 vCPUs (Intel Xeon, Intel Xeon Platinum 8375C).", "r²SCAN+rVV10 single points in our DFT code, with a search for lower electronic states (36 atoms): 50 s on 16 vCPUs (Intel Xeon).", "LDA relaxation of the unit cell in our DFT code, with starts or steps proposed by the learned potential PET-MAD, and its Berry phases (4 atoms): 44 s on 8 vCPUs (Intel Xeon).", "LDA single points in our DFT code, with a search for lower electronic states (36 atoms): 8 s on 16 vCPUs (AMD EPYC).", "HSE06 relaxation of the unit cell in our DFT code, with starts or steps proposed by the learned potential PET-MAD (4 atoms): 43 s on 8 vCPUs (Intel Xeon).", "HSE06 single points in our DFT code, with a search for lower electronic states (36 atoms): 103 s on 16 vCPUs (AMD EPYC).", "r²SCAN relaxation of the unit cell in our DFT code, with starts or steps proposed by the learned potential PET-MAD, and its Berry phases (4 atoms): 16 s on 8 vCPUs (AMD EPYC).", "r²SCAN relaxations and elastic bands of a clean wall in our DFT code, with starts or steps proposed by the learned potential PET-MAD (36 atoms): 165 s on 16 vCPUs (AMD EPYC).", "r²SCAN single points in our DFT code, with a search for lower electronic states (36 atoms): 32 s on 16 vCPUs (Intel Xeon).", "PBEsol relaxation of the unit cell in our DFT code, with starts or steps proposed by the learned potential PET-MAD, and its Berry phases (4 atoms): 37 s on 8 vCPUs (Intel Xeon).", "PBEsol relaxations and elastic bands of a clean wall in our DFT code, with starts or steps proposed by the learned potential PET-MAD (36 atoms): 108 s on 16 vCPUs (AMD EPYC).", "PBEsol single points in our DFT code, with a search for lower electronic states (36 atoms): 25 s on 16 vCPUs (Intel Xeon).", "single point with r²SCAN, then the RPA, in our DFT code, 3 runs (20 atoms): 29 s each on one H100."]}